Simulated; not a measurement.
{"formula": "NaEuAg2In4", "space_group": "Amm2", "property": "magnetic ground state among collinear orders", "method": {"name": "r²SCAN", "program": "dft", "known_error": "On compounds whose moments are Eu's in our tests, it told rightly whether a magnet has a net moment or is an antiferromagnet in 40 of 65, gave a net moment to 25 of the 51 antiferromagnets, and gave moments to all 6 that have no magnetic order. Its competing phases and elements may have used any of our builds. Put on one zero, their energies agreed within 0.13 meV per atom in nine of ten, but about one magnetic run in fifty ended in another state."}, "notes": ["The moments are spins alone, and a site's is that within a sphere whose radius is about 0.4 of its atom's shortest bond.", "The polarisation is averaged over about 0.1 eV.", "Eu's filled 4f levels lie too high, and can add states of one spin at the Fermi level, so the polarisation may be far too large.", "r²SCAN puts Eu's filled 4f levels too high, which narrows the gap of a compound of divalent Eu or closes it, and its volume can be 5% too small.", "r²SCAN can choose the wrong magnetic order in a metal."], "caution": "Some of these results are doubtful; see the notes after them.", "values": {"magnetic_order": "ferromagnetic", "kind_of_order_is_decided_in_this_method": false, "net_moment_μB_per_formula_unit": 7.15, "magnetisation_T": 0.43, "site_moments_μB": {"Eu": 6.85}, "spin_polarisation_at_fermi_level_percent": 15, "list_of_orders": [{"order": "spins opposed in all of the Eu–Eu pairs at 4.68 Å, half at 5.88 Å and all at 7.71 Å", "energy_meV_per_magnetic_atom": -2.3}, {"order": "spins opposed in none of the Eu–Eu pairs at 4.68 Å, none at 5.88 Å and all at 7.71 Å", "energy_meV_per_magnetic_atom": -1.6}, {"order": "parallel spins", "energy_meV_per_magnetic_atom": 0}, {"order": "spins opposed in all of the Eu–Eu pairs at 4.68 Å, half at 5.88 Å and none at 7.71 Å", "energy_meV_per_magnetic_atom": 0.2}]}, "structure": {"cell": {"a": 7.714, "b": 4.678, "c": 10.797}, "sites": [["Na", "2a", 0, 0, 0], ["Eu", "2b", 0.5, 0, 0.1469], ["Ag", "2a", 0, 0, 0.2834], ["Ag", "2b", 0.5, 0, 0.8579], ["In", "4c", 0.1926, 0, 0.7113], ["In", "4c", 0.2986, 0, 0.4366]], "relaxed_in": "r²SCAN", "starting_structure": "a calculated one from the Open Quantum Materials Database"}, "ground_state": {"method": "r²SCAN", "program": "dft", "energy_above_hull_meV_per_atom": 17}, "notes_on_the_results": {"notes": ["By their coarse meshes of k-points, the list's energies can be several meV off.", "The magnetic order is undecided, since the lowest states are too close to rank with confidence. One of them has opposed spins and no net moment, and the values are for another.", "This is the lowest state found from six collinear starts. The list's distances and energies, per Eu, are from rougher runs with fewer k-points, on the structure relaxed from parallel spins. With the full k-points, and relaxed only where that promised a gain, the best other state lies 1.8 meV per Eu higher. The list leaves out further states, from +5.2 up."]}}